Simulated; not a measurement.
{"formula": "SrTb2S4", "space_group": "Pnma", "property": "large polarons", "method": {"name": "r²SCAN, by Fröhlich's model and Feynman's solution of it, from the band masses, the Born charges and the vibrations at Γ", "program": "our DFT code", "known_error": "In our tests on six simple semiconductors and halides, the electrons' coupling lay within 20% of the value that follows from measurements in five (listed by Devreese, arXiv:cond-mat/0004497) and was half of it in CuCl (whose measured phonon we took from memory), and holes, edges of d or f bands and compounds of Pb, Bi or Po weren't tested; none of those tests used our PAW files with 4f in the core."}, "notes": ["With 4f held in the core, the band edges are those of the other electrons, and the real crystal may have a 4f level between them.", "Masses are in electron masses, at the polar phonons' energy from each band edge, and α is the Fröhlich coupling. The model leaves out short-range forces, which can trap a carrier whatever its α.", "The remaining notes are on the crystal's structure and ground state.", "Tb is calculated as trivalent, with its 4f electrons held in the core, so their moment and levels are left out. Its PAW file is pslibrary's, regenerated with an added f projector that was set by agreement with VASP.", "The gap in r²SCAN is usually too narrow, but the 4f levels that are left out, above all Pr's and Tb's, can really lie inside a wide gap, and make the real one narrower still."], "structure": {"cell": {"a": 12.038, "b": 4.007, "c": 14.391}, "sites": [["Sr", "4c", 0.2428, 0.25, 0.1614], ["Tb", "4c", 0.0691, 0.25, 0.39], ["Tb", "4c", 0.0807, 0.25, 0.8988], ["S", "4c", 0.0852, 0.25, 0.579], ["S", "4c", 0.2922, 0.25, 0.8242], ["S", "4c", 0.3692, 0.25, 0.5268], ["S", "4c", 0.478, 0.25, 0.284]], "relaxed_in": "r²SCAN", "starting_structure": "a calculated one from the Materials Project"}, "values": {"electron_frohlich_coupling": 1.87, "electron_polaron_binding_meV": 64, "electron_polaron_mass_m_e": 0.79, "hole_frohlich_coupling": 2.59, "hole_polaron_binding_meV": 93, "hole_polaron_mass_m_e": 1.8, "mean_longitudinal_polar_phonon_meV": 34}, "ground_state": {"method": "r²SCAN", "program": "our DFT code", "energy_above_hull_meV_per_atom": 0, "magnetic_order_without_4f_moments": "none"}, "notes_on_the_results": {"notes": ["ε∞ is 5.56 and ε₀ is 16.5, and 1/ε∞ − 1/ε₀, as a mean over directions, is 0.119. The longitudinal polar modes that screen most lie between 28 and 42 meV.", "Electrons, at Γ: the conductivity mass is 0.54, and α uses ⟨√m⟩² = 0.57. Summed over the polar modes, α is 1.87, and with a mean phonon of 33 meV the length √(ħ/2mω) is 14.2 Å. The polaron is bound by 63.8 meV, and its mass is 0.79. By direction and band, the masses run from about 0.31 to 1.0 or more, so one mass stands for them only roughly.", "Holes, at Γ: the conductivity mass is 0.90, and α uses ⟨√m⟩² = 1.2. Summed over the polar modes, α is 2.59, and with a mean phonon of 35 meV the length √(ħ/2mω) is 9.6 Å. The polaron is bound by 92.6 meV, and its mass is 1.8. With the band's anisotropy, the coupling adds to the polaron's mass, to first order, as α = 3.49 would in a round band. By direction and band, the masses run from about 0.42 to 3.7 or more, so one mass stands for them only roughly.", "Each band within 0.12 eV of an edge is calculated out to 0.4 Å⁻¹ from it, and interpolated smoothly between the calculated directions. The conductivity mass is from the carriers' mean squared speed in those bands, by Boltzmann's weights. Their kT is set to two fifths of the phonons' energy, so that a parabolic band's current would be carried at that energy.", "For the coupling and the range of masses, a band is taken as a parabola in each direction, which understates α and the polaron's mass where it flattens further out. Where it doesn't reach the phonons' energy, the parabola is fitted where it comes nearest to that, and is rough. In the coupling, a split-off band counts by its Boltzmann factor at 300 K, or is left out if it's over 0.04 eV away and flat in some direction. A polaron's mass is the conductivity mass times the factor that Feynman's whole solution gives for the ellipsoid that best fits its band."]}, "run_times": {"this_property": ["Our DFT code, r²SCAN DFPT Γ-point phonons, permittivity and Born charges with their ground state (28 atoms, 24 k-points, 160-point k-mesh for the field's response in a reduced basis): 25 min on 16 vCPUs (AMD EPYC).", "Our DFT code, r²SCAN single point with band energies (28 atoms, 12 k-points, bands at 56 k-points): 29 s on 16 vCPUs (AMD EPYC).", "Together these used 6.7 vCPU-hours."]}}